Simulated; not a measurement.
{"formula": "KBePO4", "space_group": "Pna2_1", "property": "point defect", "of": {"defect": "interstitial K"}, "method": {"name": "HSE06 supercell at one k-point, with the atoms held where r²SCAN left them after a search in PBEsol, and corrected for its size", "program": "VASP 6.6.1, with our DFT code for the band gap and the permittivities, and pydefect 0.10.1 for the correction"}, "notes": ["Charges from +1 to −1 were calculated, in a supercell of 56 atoms whose images lie 9.7 Å apart. There, at one mean-value k-point, away from Γ, VASP relaxed four defect structures with PBEsol, and then, with r²SCAN, the best at each charge that the defect held. A relaxation stops, often at its first step in the second functional, once it is predicted to gain under 4 meV more in the first or 8 meV in the second, and that gain is counted. One that runs out of steps may have up to 50 meV left. The size correction (after Kumagai and Oba) uses a static permittivity of 6.0 to 7.0 by axis.", "Only its likeliest places were calculated, so a lower one may have been missed. Only the nearest neighbours are listed, so longer bonds may be left out.", "The remaining notes are on the crystal's structure and ground state.", "The gap in r²SCAN is typically 20 to 30% too narrow, by our tests."], "caution": "Some of these results are doubtful; see the notes after them.", "structure": {"cell": {"a": 8.342, "b": 8.503, "c": 4.93}, "sites": [["K", "4a", 0.0019, 0.2133, 0], ["Be", "4a", 0.1836, 0.4113, 0.5112], ["P", "4a", 0.191, 0.5813, 0.0126], ["O", "4a", 0.009, 0.5914, 0.0126], ["O", "4a", 0.241, 0.2388, 0.6096], ["O", "4a", 0.2474, 0.043, 0.2255], ["O", "4a", 0.2486, 0.4513, 0.2085]], "relaxed_in": "r²SCAN", "starting_structure": "a measured one from the Crystallography Open Database"}, "values": {"host_band_gap_eV": 7.21, "stable_charges": [1, 0], "further_charges_may_be_stable": true, "transition_levels": [{"charges": "+1/0", "above_valence_band_eV": null, "below_conduction_band_eV": null}]}, "ground_state": {"method": "r²SCAN", "program": "our DFT code", "energy_above_hull_meV_per_atom": 0, "magnetic_order": "none"}, "notes_on_the_results": {"notes": ["VASP then ran HSE06 on two of the defect's structures and on the perfect cell, with the atoms held. Those are the states that were stable in r²SCAN or might become so, and the hybrid hasn't tested any other charge. The valence-band top is the perfect cell's highest level, moved by r²SCAN's step from its k-point to the true top, and the gap of 7.2 eV is HSE06's by our DFT code.", "As the Fermi level rises through the gap, the defect's charge goes from +1 to 0. (+1/0) isn't settled: at a charge of 0, the study in r²SCAN, with self-interaction taken out, traps its electron, and the hybrid binds it less than that study does, and by under 0.6 eV if at all, on a structure from that study. It isn't known whether the defect can turn negative.", "Counting from the valence-band top, the study from r²SCAN's energies, in the same gap, has (+1/0) at 6.30 eV. That study's energy at a charge of 0 isn't plain r²SCAN's, whose self-interaction tends to spread a carrier. The trapped electron's energy is taken from its orbital, as calculated in the same structure without that carrier. Not all of that study's levels are settled.", "At a charge of +1, it has 7 O at 2.55 to 2.74 Å, 1 Be at 2.71 Å, 3 K at 2.83 to 3.02 Å and 1 P at 2.83 Å.", "With self-interaction taken out, the study in r²SCAN traps an electron 0.91 eV from the conduction-band bottom, at a charge of 0. Methods can differ by half an eV or more on such a carrier, even on one structure.", "These further numbers aren't settled. A state at a charge of 0 isn't counted, since a carrier is bound less than in r²SCAN with its self-interaction taken out. If it is counted, then by HSE06's own states, at +1 and 0, (+1/0) lies 0.35 eV inside the conduction band.", "No starting structure put a second electron into the first one's distortion, so a state with two may lie lower than any here, which would deepen its level or add one.", "HSE06 often makes so wide a gap too narrow, by a few tenths of an eV or, in the widest, by over 2 eV, so levels may lie further from one edge or both than is given, and one just inside the true gap may be missed."], "on_the_method": {"known_error": "This sort of defect wasn't checked systematically, but donors' levels deeper than 0.1 eV were 0.3 eV from measured ones on average, and anion vacancies' 0.5 eV."}}, "run_times": {"this_property": ["Our DFT code, r²SCAN single point (28 atoms, 24 k-points): 12 s on 4 vCPUs (AMD EPYC).", "Our DFT code, HSE06 single point (28 atoms, 16 k-points): 62 s on 16 vCPUs (AMD EPYC).", "Our DFT code, r²SCAN single point with band energies (28 atoms, 54 k-points, bands at 4 k-points): 21 s on 4 vCPUs (AMD EPYC).", "Our DFT code, r²SCAN DFPT Γ-point phonons, permittivity and Born charges with their ground state (28 atoms, 24 k-points, further k-points of its own for the field's response): 67 s on 16 vCPUs (AMD EPYC).", "pydefect, finite-size charge corrections, 11 runs: 2 to 3 s each on 4 vCPUs, summing to 27 s.", "Its runs, timed or not, include those on the perfect crystal, and the semilocal search for the defect's structures."]}}